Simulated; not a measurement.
{"title": "Infrared bands before and after a step. B₂H₆(g) → BH₃* + BH₃(g), at the two atoms of one dimer (bare Si and bare Ge) on otherwise H-covered Si(001)-2×1", "sort": "dissociative adsorption", "process": "epitaxy on Si from the vapour, or its doping, pretreatment or contamination", "equation": "B₂H₆(g) → BH₃* + BH₃(g)", "surface": "H-covered Si(001)-2×1: rows of dimers, eight to a cell. Each dangling bond bears H, except at the reacting site. The site is the two atoms of one dimer (Si and Ge), which are bare. What it costs to uncover a site isn't counted. In the equation, * marks a group on the surface.", "molecules": ["diborane"], "series": [{"series": "dissociative adsorption, as the site's atoms change (reaction: B₂H₆(g) → BH₃* + BH₃(g); crystal: Si; face: (001)-2×1; cover of the other sites: H; site: the two atoms of one dimer)", "what_changes": "the site's atoms", "here": "at the two atoms of one dimer (bare Si and bare Ge)"}, {"series": "dissociative adsorption, as the reaction changes (crystal: Si; face: (001)-2×1; cover of the other sites: H; at the two atoms of one dimer (bare Si and bare Ge))", "what_changes": "the reaction", "here": "B₂H₆(g) → BH₃* + BH₃(g)"}, {"series": "dissociative adsorption, as the crystal changes (reaction: B₂H₆(g) → BH₃* + BH₃(g); face: (001)-2×1; cover of the other sites: H; strain: that of growth on Si; at the two atoms of one dimer (bare Si and bare Ge))", "what_changes": "the crystal", "here": "Si"}, {"series": "dissociative adsorption, as the face changes (reaction: B₂H₆(g) → BH₃* + BH₃(g); crystal: Si; cover of the other sites: H; site's atoms: Si and Ge)", "what_changes": "the face", "here": "(001)-2×1, at the two atoms of one dimer (bare Si and bare Ge)"}], "method": {"structures": "The slab has 7 atomic layers, and was built at the bulk's r²SCAN+rVV10 lattice constants. Its lowest two layers are held, as is the underside's ending of H. The top's reconstruction and cover were chosen, and weren't tested against others. A learned potential (or in a few steps a rule) proposed the step's product, and r²SCAN+rVV10 in our DFT code relaxed it and the surface before the step. Lower forms may exist. The periodic cell is 15.37 by 15.37 Å at 90°, with about 10 Å of vacuum along z. For this record each method relaxed all but the 64 held atoms again, in that same cell, by our quasi-Newton optimiser on VASP's forces, to 0.015 eV/Å unless a doubt says otherwise.", "dft": "Plane-wave PAW DFT in VASP 6.6.1, with a cutoff of 520 eV, the single k-point (0.25, 0.25), Gaussian smearing of 0.02 eV, a dipole correction, and no spin unless a note says so. A value is r²SCAN+rVV10's unless it names another method.", "vibrations": "Each method's force constants are from central differences of its forces, at ±0.03 Å, or ±0.015 Å for an H on C, N, O, F or another H. Only the atoms whose positions are listed move: the added and the reacting groups, some other groups whose bond to H the step stretches, shortens or turns, and some of the atoms that hold them. The others are held in place, and atoms that a translation of the slab relates share their constants.", "bands": "A band gathers nearby modes with one assignment, and gives their summed intensity and their mean wavenumber, weighted by the intensities of r²SCAN+rVV10's modes. Another method's modes, and those with every moving H replaced by D, are matched by overlap, and left out where that is poor. Modes under 300 cm⁻¹ aren't given, nor the slab's own, nor most that are dark because like groups move out of phase. A band's coupling is the kinetic energy that the held neighbours would have as free masses, as a share of its own. It's stated from 4%, where the band is less sure, and the band is left out from 8%, or from 30% for a ligand's own motion. Some that are given still lie among the slab's own phonons, and would mix with them.", "assignments": "Our code makes the assignments, by each bond's share of the potential energy and the bends' kinetic energies. Shares are rough for bends, and for bonds in a ring or a bridge, so a name with a share under half is unsure too. “On” lists a group's bonded neighbours, and a dash says nothing of a bond's order. Symmetric and antisymmetric compare a bridge's bonds to like atoms, and otherwise the like bonds of the atom that is named first. A force constant is the Cartesian one between the bond's two atoms, along the bond, and not a valence one.", "intensities": "An intensity is the usual double-harmonic one, per mole of cells, for only the named directions of the field. The normal one is from the slope of the whole cell's dipole, so it includes the slab's screening, and is that for a field in the vacuum. That slope is found from the forces in fields of ±0.1 V/Å. The in-plane one sums both directions, from PBEsol's Born charges by perturbation theory, with no dipole correction. These are rough on so few k-points, and what their sum misses zero by is taken off the slab's own heavy atoms. ", "anharmonicity": "“With anharmonicity” is an estimate for stretches of H, which takes each bond as a Morse oscillator whose exponent is from DFT's forces at ±0.06 Å, with one exponent for all of a carbon's H. It's rough for hydrogen-bonded groups."}, "known_errors": ["Against 31 measured bands of groups on semiconductors, r²SCAN+rVV10's wavenumbers (with anharmonicity for stretches of H, and otherwise harmonic) are a median 0.6% off, or 12 cm⁻¹, with 12 too high. 30 are within 6%, and the worst is 7% off. Of 23 differences of 20 cm⁻¹ or more between like bands, 23 have the right sign, and their median error is 30%. That passed our marks, which were a median of 2.5%, nine in ten within 6%, four signs in five, and differences to 50%.", "Intensities weren't checked on surfaces. In 21 measured bands of 8 small gases, r²SCAN+rVV10's are a median 18% off, and lie between 0.7 and 1.6 times the measured ones, which are themselves unsure by 10 to 20%.", "On 10 structures, letting one more shell of atoms move moved the bands above 1200 cm⁻¹ by a median of under 0.1% (at most 0.9%), and moved or split the lower ones by a median 0.7% (at most 7.4%). The former's intensities of over 10 km/mol changed by a median of under 1% (at most 87%).", "On 10 structures, a cutoff of 800 eV with finer grids (or on a metal a finer k-mesh and semicore shells) moved the bands above 1200 cm⁻¹ by a median 0.4% (at most 0.9%), and moved or split the lower ones by a median 0.2% (at most 2.1%). The former's intensities of over 10 km/mol changed by a median 3% (at most 25%).", "Wavenumbers are unscaled, and are for this one structure at rest, with its periodic images moving in phase. Overtones, Fermi resonances, line widths, temperature, other conformers and sites, and coupling to groups that are held are all left out."], "after_the_step": {"moving_atoms": "BGeSiH₃", "modes_given": "9 of 18", "bands": [{"assignment": "antisymmetric B–H stretch of BH₂ on Ge and Si", "at": "B159", "modes": 1, "harmonic_per_cm": {"r²SCAN+rVV10": 2626, "rev-vdW-DF2": 2569, "PBEsol": 2563}, "with_anharmonicity_per_cm": 2523, "harmonic_with_D_per_cm": 1967, "normal_intensity_km_per_mol": {"r²SCAN+rVV10": 0.0, "rev-vdW-DF2": 0.0, "PBEsol": 0.0}, "in_plane_intensity_km_per_mol": {"PBEsol": 31}, "bond_Å": {"r²SCAN+rVV10": 1.196, "rev-vdW-DF2": 1.203, "PBEsol": 1.208}, "force_constant_eV_per_Å2": 21.5}, {"assignment": "symmetric B–H stretch of BH₂ on Ge and Si", "at": "B159", "modes": 1, "harmonic_per_cm": {"r²SCAN+rVV10": 2528, "rev-vdW-DF2": 2473, "PBEsol": 2467}, "with_anharmonicity_per_cm": 2425, "harmonic_with_D_per_cm": 1823, "normal_intensity_km_per_mol": {"r²SCAN+rVV10": 23, "rev-vdW-DF2": 20, "PBEsol": 16}, "in_plane_intensity_km_per_mol": {"PBEsol": 2.1}, "bond_Å": {"r²SCAN+rVV10": 1.196, "rev-vdW-DF2": 1.203, "PBEsol": 1.208}, "force_constant_eV_per_Å2": 21.5}, {"assignment": "symmetric stretch of H on B and Si", "at": "H162", "share_percent": 62, "mixed_with": "antisymmetric stretch of H on B and Si (32%)", "modes": 1, "harmonic_per_cm": {"r²SCAN+rVV10": 1719, "rev-vdW-DF2": 1632, "PBEsol": 1631}, "harmonic_with_D_per_cm": 1237}, {"assignment": "antisymmetric stretch of H on B and Si", "at": "H162", "share_percent": 57, "mixed_with": "symmetric stretch of H on B and Si (34%)", "modes": 1, "harmonic_per_cm": {"r²SCAN+rVV10": 1332, "rev-vdW-DF2": 1348, "PBEsol": 1450}, "harmonic_with_D_per_cm": 948}, {"assignment": "scissor of BH₂ on Ge and Si", "at": "B159", "modes": 1, "harmonic_per_cm": {"r²SCAN+rVV10": 1062, "rev-vdW-DF2": 1034, "PBEsol": 1011}, "harmonic_with_D_per_cm": 790, "in_plane_intensity_km_per_mol": {"PBEsol": 0.2}}, {"assignment": "twist of BH₂ on Ge and Si", "at": "B159", "share_percent": 58, "mixed_with": "wag of H on B and Si (37%)", "modes": 1, "harmonic_per_cm": {"r²SCAN+rVV10": 943, "rev-vdW-DF2": 926, "PBEsol": 898}, "harmonic_with_D_per_cm": 679, "normal_intensity_km_per_mol": {"r²SCAN+rVV10": 0.0, "rev-vdW-DF2": 0.0, "PBEsol": 0.0}, "in_plane_intensity_km_per_mol": {"PBEsol": 1.3}}, {"assignment": "wag of BH₂ on Ge and Si", "at": "B159", "modes": 1, "harmonic_per_cm": {"r²SCAN+rVV10": 784, "rev-vdW-DF2": 753, "PBEsol": 752}, "harmonic_with_D_per_cm": 601, "normal_intensity_km_per_mol": {"r²SCAN+rVV10": 0.4, "rev-vdW-DF2": 0.1, "PBEsol": 0.0}}, {"assignment": "rock of BH₂ on Ge and Si", "at": "B159", "share_percent": 70, "mixed_with": "twist of BH₂ on Ge and Si (24%)", "modes": 1, "harmonic_per_cm": {"r²SCAN+rVV10": 606, "rev-vdW-DF2": 595, "PBEsol": 571}, "harmonic_with_D_per_cm": 470, "normal_intensity_km_per_mol": {"r²SCAN+rVV10": 0.0, "rev-vdW-DF2": 0.0, "PBEsol": 0.0}}, {"assignment": "Ge–B stretch of BH₂ on Ge and Si", "at": "B159", "share_percent": 56, "mixed_with": "Si–B stretch of BH₂ on Ge and Si (35%)", "modes": 1, "harmonic_per_cm": {"r²SCAN+rVV10": 507, "rev-vdW-DF2": 482, "PBEsol": 501}, "harmonic_with_D_per_cm": 476, "normal_intensity_km_per_mol": {"r²SCAN+rVV10": 0.3, "rev-vdW-DF2": 0.4, "PBEsol": 1.1}, "in_plane_intensity_km_per_mol": {"PBEsol": 0.7}, "bond_Å": {"r²SCAN+rVV10": 2.109, "rev-vdW-DF2": 2.137, "PBEsol": 2.11}, "force_constant_eV_per_Å2": 6.7}], "strongest_left_out_for_their_coupling": ["wag of H on B and Si", "Ge–B stretch of BH₂ on Ge and Si"], "positions_Å": "Si11 8.55 7.69 13.49; Ge12 10.97 7.69 13.83; B159 9.63 7.69 15.46; H162 8.27 7.69 15.07; H163 9.62 8.74 16.04; H164 9.63 6.65 16.05"}, "difference_spectrum": {"about": "r²SCAN+rVV10's harmonic spectrum of the moving groups alone, after the step less before, for a field along the normal, with Gaussian lines 20 cm⁻¹ wide at half height. These are its largest peaks above 1130 cm⁻¹ that come from the bands given, each as the km/mol of one line of the same height. A band that only shifts makes a loss beside a gain, though one of the two can be too low or too weak to be listed. Gases aren't included. Nor are any groups that were held, whose intensities can change by as much or more, as an adsorbate screens or turns them.", "peaks": [{"per_cm": 2528, "gain": 23, "mostly": "symmetric B–H stretch of BH₂ on Ge and Si"}, {"per_cm": 1719, "mostly": "symmetric stretch of H on B and Si"}, {"per_cm": 1332, "mostly": "antisymmetric stretch of H on B and Si"}]}, "notes": ["No bands were calculated before the step, where the reacting site has only bare atoms."], "run_times": ["r²SCAN+rVV10 relaxation in VASP, after a rough warm-up in PBEsol (162 atoms): 2,122 s on 32 vCPUs (Intel Xeon).", "r²SCAN+rVV10 force constants and dipole derivatives by finite differences in VASP, after a rough warm-up in PBEsol, 2 runs (162 atoms): 4,948 to 9,227 s each on 32 vCPUs (AMD EPYC, Intel Xeon).", "r²SCAN+rVV10 forces in two fields along the normal in VASP, after a rough warm-up in PBEsol (162 atoms): 1,038 s on 32 vCPUs (AMD EPYC).", "rev-vdW-DF2 relaxation in VASP, after a rough warm-up in PBEsol (162 atoms): 2,864 s on 16 vCPUs (AMD EPYC).", "rev-vdW-DF2 force constants and dipole derivatives by finite differences in VASP, after a rough warm-up in PBEsol (162 atoms): 14,083 s on 16 vCPUs (AMD EPYC).", "rev-vdW-DF2 forces in two fields along the normal in VASP, after a rough warm-up in PBEsol (162 atoms): 1,067 s on 16 vCPUs (AMD EPYC).", "PBEsol relaxation in VASP, after a rough warm-up in PBEsol (162 atoms): 1,142 s on 16 vCPUs (AMD EPYC).", "PBEsol force constants and dipole derivatives by finite differences in VASP, after a rough warm-up in PBEsol (162 atoms): 7,623 s on 16 vCPUs (AMD EPYC).", "PBEsol Born charges by perturbation theory in VASP, after a rough warm-up in PBEsol (162 atoms): 4,673 s on 16 vCPUs (AMD EPYC).", "PBEsol forces in two fields along the normal in VASP, after a rough warm-up in PBEsol (162 atoms): 736 s on 16 vCPUs (Intel Xeon)."]}